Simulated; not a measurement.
{"material": "Au₁₀In₃ with Pt on 2 of 20 Au sites and Sb on 1 of 6 In sites", "family": "alloyed compounds of solder joints and wire bonds", "design": {"compound": "Au10In3", "pad_additive": "Pt", "pad_percent": 10, "solder_additive": "Sb", "solder_percent": 10}, "formula": "Au18Pt2In5Sb", "started_from": "a measured structure of the plain compound (Zeitschrift für Metallkunde 73, 463, 1982; Crystallography Open Database 1510356)", "space_group_of_that_start": "P6_3/m", "method": "r²SCAN, at 0 K, with the cell and atoms relaxed and without spin–orbit coupling", "check_against_measurements": {"summary": "For plain compounds the change of volume passed its check against diffraction, where differences between two missed by 1.6 percentage points (root mean square, 106 crystals), or 2.1 for those of Fe and Co (19). So did an additive's effect on it in alloys without Fe or Co, missing by 0.8 in 10 series. The heat was compared with calorimetry on 52 crystals, and on 11 additions, whose effects it missed by 3.7 kJ for each mole of atoms, against a bar of 2.5, and the energy above rivals is unchecked.", "properties": {"change of volume": {"bar": "missed, with an error in an additive's effect of 1.01 percentage points in alloys with Fe or Co, the only ones that missed, against a bar of 1 and 1.7 for predicting no change", "least_change_taken_as_resolved": "2.2 percentage points"}, "heat of reaction": {"bar": "missed, with an error in a change of 11 kJ for each mole of atoms, against a bar of 8 and 27 for predicting no change", "least_change_taken_as_resolved": "11.1 kJ/mol of atoms"}}}, "warnings": "The compound is in the lowest of the ordered structures that were tried, which isn't always the one that is known, and it may form only when hot or under pressure. Most measured compounds of Cu, Ni, Fe and Co give out more heat than is calculated, so a positive heat needn't mean that one doesn't form. The rivals are the elements and a list of binary compounds, calculated in the same way, with no solid solutions or ternary compounds. Phonons aren't tested.", "volume_change_on_forming_from_the_solid_elements_percent": -6.87, "heat_of_formation_kJ_per_mole_of_atoms": -12.62, "energy_above_its_rivals_kJ_per_mole_of_atoms": 4.73, "rivals_lowest_mixture_by_shares_of_the_atoms": {"Au": 0.436, "Au10In3": 0.333, "PtIn2": 0.173, "PtSb2": 0.058}, "largest_move_of_an_atom_on_relaxing_angstrom": 0.36, "largest_strain_of_the_cells_shape_percent": 0.6, "passes_the_test_of_stability": true, "test_of_stability": "On relaxing, no atom moves by over 0.6 Å and the cell's shape strains by at most 12%. The crystal also lies at most 5 kJ for each mole of atoms above its rivals, or, if the compound without additives already lies above its own rivals, at most 5 kJ more than that.", "volume_cubic_angstrom_per_atom": 18.239, "density_g_per_cm3": 16.217, "structure_before_relaxing": {"cell_angstrom": [[10.6926, 0.0, 0.0], [0.0, 4.8557, 0.0], [-5.3463, 0.0, 9.2601]], "symbols": ["Au", "Au", "Au", "Au", "Au", "Au", "Pt", "Pt", "Au", "Au", "Au", "Au", "Au", "Au", "Au", "Au", "Au", "Au", "Au", "Au", "In", "In", "In", "In", "In", "Sb"], "fractional_positions": [[0.66667, 0.5, 0.33333], [0.33333, 0.0, 0.66667], [0.5893, 0.5, 0.0236], [0.4107, 0.0, 0.9764], [0.5657, 0.0, 0.5893], [0.4343, 0.5, 0.4107], [0.9764, 0.5, 0.5657], [0.0236, 0.0, 0.4343], [0.1269, 0.5, 0.1774], [0.8731, 0.0, 0.8226], [0.9495, 0.0, 0.1269], [0.0505, 0.5, 0.8731], [0.8226, 0.5, 0.9495], [0.1774, 0.0, 0.0505], [0.207, 0.5, 0.4862], [0.793, 0.0, 0.5138], [0.7208, 0.0, 0.207], [0.2792, 0.5, 0.793], [0.5138, 0.5, 0.7208], [0.4862, 0.0, 0.2792], [0.364, 0.5, 0.105], [0.636, 0.0, 0.895], [0.259, 0.0, 0.364], [0.741, 0.5, 0.636], [0.895, 0.5, 0.259], [0.105, 0.0, 0.741]]}, "structure_after_relaxing": {"cell_angstrom": [[10.6054, 0.0, 0.0123], [0.0, 4.8611, -0.0], [-5.292, -0.0, 9.1925]], "symbols": ["Au", "Au", "Au", "Au", "Au", "Au", "Pt", "Pt", "Au", "Au", "Au", "Au", "Au", "Au", "Au", "Au", "Au", "Au", "Au", "Au", "In", "In", "In", "In", "In", "Sb"], "fractional_positions": [[0.65857, 0.5, 0.33011], [0.34236, -0.0, 0.66925], [0.593, 0.5, 0.02635], [0.41581, -0.0, 0.98035], [0.56755, -0.0, 0.58862], [0.42987, 0.5, 0.40929], [0.9767, 0.5, 0.57455], [0.02338, -0.0, 0.42297], [0.12719, 0.5, 0.18037], [0.87125, -0.0, 0.82535], [0.94909, -0.0, 0.12705], [0.04905, 0.5, 0.87813], [0.82415, 0.5, 0.95756], [0.17811, -0.0, 0.05135], [0.20885, 0.5, 0.49311], [0.78344, -0.0, 0.50467], [0.72198, -0.0, 0.20663], [0.28563, 0.5, 0.7968], [0.52322, 0.5, 0.72145], [0.4782, -0.0, 0.27666], [0.35814, 0.5, 0.09838], [0.63953, -0.0, 0.89802], [0.25351, -0.0, 0.36479], [0.74822, 0.5, 0.63645], [0.90145, 0.5, 0.27923], [0.09174, -0.0, 0.7025]]}, "additives_sites": "One ordered arrangement, the lowest that the learned potential PET-MAD found on relaxing candidates. It also gave the starting volume.", "run_times": ["search of arrangements with the learned potential PET-MAD (26 atoms): 45 s on 16 vCPUs (AMD EPYC).", "r²SCAN relaxation of the cell, 2 runs (26 atoms): 504 to 931 s each on 16 vCPUs (AMD EPYC, Intel Xeon).", "r²SCAN bands in the DFT code (26 atoms): 148 s on 16 vCPUs (AMD EPYC)."]}